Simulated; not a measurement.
{"formula": "CsLiMoO4", "space_group": "F-43m", "property": "infrared spectrum", "method": {"name": "r²SCAN, from the harmonic vibrations at Γ and the Born charges", "program": "dft", "known_error": "In our tests of r²SCAN on 200 measured infrared and Raman lines of 41 crystals, half of the frequencies were within 1.6% and nine in ten within 7%, soft ones worst, but no intensity was compared with a measurement."}, "notes": ["Only a few kinds of bond are examined in naming a mode's motion, so it may also stretch others.", "The lines are at their harmonic, transverse frequencies, and a negative one is imaginary. Stability away from Γ wasn't calculated. Intensities are areas, averaged over directions and for a mole of the formula as it's written. A relative one has the largest as 100, and is null where symmetry forbids the line. Only the main shares of the kinetic energy are given.", "The remaining notes are on the crystal's structure and ground state.", "A real form can lie above another if it is made at high pressure or temperature. DFT can also misrank two forms, as r²SCAN puts rutile above anatase, and hcp Co above bcc.", "In a wide-gap oxide of Ti, V, Nb, Ta, Mo or W, the gap in r²SCAN is typically 0 to 15% below the measured edge of absorption, by our tests."], "caution": "Some of these results are doubtful; see the notes after them.", "values": {"infrared_active_lines": 4, "strongest_line_cm-1": null, "as_calculated_for_the_unstable_structure": {"strongest_line_cm-1": 867, "its_intensity_km_per_mol": 2687, "total_intensity_km_per_mol": 3637, "highest_polar_longitudinal_frequency_cm-1": 940, "lines": [{"frequency_cm-1": -72, "symmetry": "T1", "relative_intensity": null, "raman_active": false, "kinetic_energy": "O 100%", "motion": "turns MoO₄ groups"}, {"frequency_cm-1": 47, "symmetry": "T2", "relative_intensity": 3, "raman_active": true, "kinetic_energy": "Cs 56%, Mo 24%, O 19%"}, {"frequency_cm-1": 305, "symmetry": "E", "relative_intensity": null, "raman_active": true, "kinetic_energy": "O 100%", "motion": "bends MoO₄ groups"}, {"frequency_cm-1": 335, "symmetry": "T2", "relative_intensity": 8, "raman_active": true, "kinetic_energy": "O 78%, Mo 20%", "motion": "bends MoO₄ groups"}, {"frequency_cm-1": 475, "symmetry": "T2", "relative_intensity": 24, "raman_active": true, "kinetic_energy": "Li 95%"}, {"frequency_cm-1": 867, "symmetry": "T2", "relative_intensity": 100, "raman_active": true, "kinetic_energy": "O 81%, Mo 19%", "motion": "stretches Mo–O antisymmetrically"}, {"frequency_cm-1": 962, "symmetry": "A1", "relative_intensity": null, "raman_active": true, "kinetic_energy": "O 100%", "motion": "stretches Mo–O symmetrically"}]}}, "structure": {"cell": {"a": 8.415}, "sites": [["Cs", "4a", 0, 0, 0], ["Li", "4c", 0.25, 0.25, 0.25], ["Mo", "4b", 0.5, 0.5, 0.5], ["O", "16e", 0.379, 0.379, 0.379]], "relaxed_in": "r²SCAN", "starting_structure": "a calculated one from the Materials Project"}, "ground_state": {"method": "r²SCAN", "program": "dft", "energy_above_hull_meV_per_atom": 7, "magnetic_order": "none"}, "notes_on_the_results": {"notes": ["By symmetry, the optical modes are A1 + E, seen in Raman spectra alone; 4T2, seen in both Raman and infrared spectra; and T1, seen in neither.", "No line or strength counts as a value, since the structure is unstable.", "The Born charges, as means over directions and each element's atoms, are 1.30 for Cs, 1.36 for Li, 3.40 for Mo and −1.52 for O. A line's dipole needn't follow from the mean Born charges, since their principal values run from −2.98 to −0.78 for O. A flat surface's strongest phonon polariton, at which the permittivity is −1, lies at 919 cm⁻¹.", "An imaginary frequency means that in r²SCAN the crystal would distort along that vibration. Moving the atoms along the vibration at 72i cm⁻¹ would lower the space group to I-4, R3 or Cm, or further, depending on how its components are combined.", "The remaining notes are on the crystal's structure and ground state.", "The crystal lies 7 meV per atom above another structure of this formula, one from OQMD in space group Cc."]}, "run_times": {"this_property": ["r²SCAN DFPT Γ-point phonons, permittivity and Born charges with their ground state (7 atoms, 4×4×4 k-mesh, further k-points of its own for the field's response): 27 s on 4 vCPUs (AMD EPYC)."]}}